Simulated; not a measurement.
{"formula": "C21H13ClO", "space_group": "P-1", "property": "relaxed structure and formation energy", "method": {"name": "r²SCAN+rVV10", "program": "dft", "known_error": "On molecular and organic crystals with hydrogen in our tests, none with a Hubbard U, it put 14 formation energies 0.1 eV per atom below their measured enthalpies, and made volumes 5% too small, on average. Its competing phases and elements may have used any of our builds. Put on one zero, their energies agreed within 0.13 meV per atom in nine of ten, but about one magnetic run in fifty ended in another state."}, "notes": ["The hull is built from a list of measured and predicted phases of these elements, in the same method. Most of those were relaxed by a learned potential and then loosely by DFT, which in a few left the potential's cell as it was.", "The formation energy leaves out zero-point energy, which matters with so much hydrogen.", "The cohesive energy is relative to free atoms, and not to free molecules.", "An organic compound can lie far above the hull and still keep, since its bonds change only over high barriers.", "The groups are judged by their atoms' distances, and leave out bonds to metals.", "A label such as C1 counts that element's sites, in the structure's order.", "The formation energy is relative to graphite, H₂ molecules, O₂ molecules and Cl₂ molecules.", "Our list of phases has no other structure of this formula, so none was compared.", "In a crystal of molecules, the gap in r²SCAN+rVV10 was typically 35 to 45% narrower than by G₀W₀ in our tests."], "values": {"formation_energy_eV_per_atom": -0.018, "energy_above_hull_meV_per_atom": 206, "cohesive_energy_eV_per_atom": 5.47, "band_gap_eV": 2.01, "gap_is_direct": false, "least_direct_gap_eV": 2.02, "density_g_per_cm3": 1.47, "volume_Å3_per_atom": 9.94, "magnetic_order": "none", "covalent_groups_of_non_metals_per_formula_unit": {"C21H13ClO": 1}, "dimensions_of_bonding": 0, "is_polar": false, "nearest_neighbours_Å": {"C–H": 1.08, "C–O": 1.23, "C–C": 1.36, "C–Cl": 1.74}, "neighbours": {"C1, C2, C3, C6, C8 and C11": "3 C at 1.36 to 1.47 Å", "C4, C7, C9, C10, C12, C13, C15, C16, C17, C18, C19, C20 and C21": "1 H at 1.08 to 1.09 Å and 2 C at 1.36 to 1.46 Å (C–C–C 119 to 129°)", "C5": "1 O at 1.23 Å and 2 C at 1.47 Å", "C14": "2 C at 1.39 and 1.40 Å (123° apart) and 1 Cl at 1.74 Å", "H1, H2, H3, H4, H5, H6, H7, H8, H9, H10, H11, H12 and H13": "1 C at 1.08 to 1.09 Å", "O": "1 C at 1.23 Å", "Cl": "1 C at 1.74 Å"}, "lowest_mixture_of_other_formulas": [{"formula": "C", "share_of_atoms": 0.514}, {"formula": "CH4", "space_group": "I-43m", "share_of_atoms": 0.347, "formation_energy_eV_per_atom": -0.258, "structure_is_from": "the Materials Project"}, {"formula": "(H3O)Cl", "space_group": "R3m", "share_of_atoms": 0.139, "formation_energy_eV_per_atom": -0.969, "structure_is_from": "the Materials Project"}], "energy_above_that_mixture_meV_per_atom": 206}, "structure": {"cell": {"a": 7.567, "b": 8.135, "c": 12.612, "alpha": 81.06, "beta": 81.79, "gamma": 69.58}, "sites": [["C", "2i", 0.0514, 0.2266, 0.4604], ["C", "2i", 0.096, 0.7031, 0.3216], ["C", "2i", 0.0913, 0.1646, 0.6573], ["C", "2i", 0.1143, 0.1903, 0.3539], ["C", "2i", 0.1172, 0.6182, 0.5205], ["C", "2i", 0.1453, 0.1144, 0.5468], ["C", "2i", 0.1885, 0.6864, 0.2172], ["C", "2i", 0.1952, 0.5972, 0.4078], ["C", "2i", 0.1957, 0.3207, 0.8484], ["C", "2i", 0.2082, 0.3686, 0.9472], ["C", "2i", 0.2168, 0.1457, 0.8372], ["C", "2i", 0.2174, 0.0911, 0.7321], ["C", "2i", 0.2433, 0.2435, 0.0374], ["C", "2i", 0.2526, 0.0232, 0.9293], ["C", "2i", 0.2662, 0.0418, 0.332], ["C", "2i", 0.2662, 0.0693, 0.0284], ["C", "2i", 0.2953, 0.9614, 0.5224], ["C", "2i", 0.3692, 0.5672, 0.1993], ["C", "2i", 0.355, 0.9251, 0.4171], ["C", "2i", 0.377, 0.4762, 0.3888], ["C", "2i", 0.4647, 0.4604, 0.2854], ["H", "2i", 0.0392, 0.2818, 0.29], ["H", "2i", 0.1202, 0.7703, 0.1491], ["H", "2i", 0.1723, 0.4162, 0.7771], ["H", "2i", 0.1895, 0.5047, 0.9544], ["H", "2i", 0.2545, 0.2816, 0.1142], ["H", "2i", 0.2951, -0.0319, 0.0965], ["H", "2i", 0.3159, 0.0133, 0.2498], ["H", "2i", 0.344, -0.017, 0.7105], ["H", "2i", 0.3673, 0.8686, 0.5865], ["H", "2i", 0.4376, 0.5607, 0.1177], ["H", "2i", 0.4481, 0.4002, 0.4581], ["H", "2i", 0.392, 0.6296, 0.7284], ["H", "2i", 0.4722, 0.806, 0.4005], ["O", "2i", 0.196, 0.5153, 0.5955], ["Cl", "2i", 0.2764, 0.805, 0.9203]], "relaxed_in": "r²SCAN+rVV10", "before_relaxation": {"source": "a measured one from the Crystallography Open Database", "space_group": "P-1", "cell": {"a": 7.911, "b": 8.36, "c": 12.691, "alpha": 82.81, "beta": 83.98, "gamma": 67.74}, "sites": [["C", "2i", 0.0513, 0.2212, 0.4627], ["C", "2i", 0.0841, 0.7083, 0.3209], ["C", "2i", 0.1015, 0.1631, 0.657], ["C", "2i", 0.107, 0.1807, 0.3577], ["C", "2i", 0.1127, 0.6233, 0.5168], ["C", "2i", 0.1494, 0.1118, 0.5467], ["C", "2i", 0.1699, 0.6932, 0.2183], ["C", "2i", 0.1848, 0.6024, 0.4049], ["C", "2i", 0.2153, 0.3191, 0.8478], ["C", "2i", 0.2229, 0.3669, 0.9469], ["C", "2i", 0.2279, 0.1524, 0.8351], ["C", "2i", 0.23, 0.0977, 0.7286], ["C", "2i", 0.2447, 0.2486, 0.0353], ["C", "2i", 0.2502, 0.0365, 0.9259], ["C", "2i", 0.2534, 0.0341, 0.3359], ["C", "2i", 0.2581, 0.0835, 0.0247], ["C", "2i", 0.2955, 0.9605, 0.5219], ["C", "2i", 0.345, 0.5755, 0.2005], ["C", "2i", 0.3473, 0.9217, 0.4182], ["C", "2i", 0.3613, 0.4827, 0.3853], ["C", "2i", 0.4414, 0.4687, 0.284], ["H", "2i", 0.0433, 0.2548, 0.302], ["H", "2i", 0.1075, 0.7639, 0.1612], ["H", "2i", 0.2014, 0.3998, 0.7886], ["H", "2i", 0.2133, 0.4794, 0.9541], ["H", "2i", 0.2504, 0.281, 0.1019], ["H", "2i", 0.2725, 0.0033, 0.0841], ["H", "2i", 0.29, 0.0097, 0.2657], ["H", "2i", 0.3344, 0.0055, 0.7083], ["H", "2i", 0.3594, 0.8841, 0.5767], ["H", "2i", 0.3991, 0.5676, 0.1317], ["H", "2i", 0.4256, 0.4115, 0.4417], ["H", "2i", 0.4409, 0.6116, 0.7285], ["H", "2i", 0.4452, 0.8203, 0.4035], ["O", "2i", 0.192, 0.5202, 0.5894], ["Cl", "2i", 0.2625, 0.8268, 0.9149]]}}, "measured": ["Measured at an unlisted temperature: a = 7.911 Å, b = 8.360 Å, c = 12.691 Å, α = 82.81°, β = 83.98° and γ = 67.74° (Almansour et al., Acta Crystallographica E, 2013; COD 2237918). The relaxed volume is 7.0% smaller. In the measured cell, the relaxed fractional coordinates put every atom but H within 0.19 Å of its measured place, and every H within 0.36 Å. A measured place of H is often rough, above all where it was found with X-rays, which hardly see H and put it too near the atom that it is bonded to."], "notes_on_the_results": {"notes": ["DFT reaches this structure both by itself and after a learned potential has taken the relaxation's first steps. No distortion of lower symmetry was looked for, except any that an order of spins or orbitals brings, so the crystal may be unstable against one.", "Its volume ends 7% smaller than in the measured structure from which it began. The calculation leaves out thermal and zero-point expansion.", "The strongest bonds, judged by their lengths, form separate C₂₁H₁₃OCl groups, and the shortest contact between those is H–H at 2.06 Å. Between atoms other than H it is C–C at 3.17 Å.", "No moments survive from a start with parallel spins.", "The band gap is indirect, from Γ to the zone-boundary point k = (0, 0, 0.5). At their nearest, the two edges' k-points lie 0.25 Å⁻¹ apart. The least direct gap lies at the zone-boundary point k = (0, 0, 0.5). Here k is in the reciprocal axes of the conventional cell."]}, "run_times": {"relaxation_and_ground_state": ["The learned potential PET-MAD, first guess at the structure, which DFT may not use (72 atoms): 88 s on 4 vCPUs (AMD EPYC).", "r²SCAN+rVV10 single point, 2 runs (72 atoms, spin-polarised): 11 s (12 k-points) and 15 s (18 k-points) on 16 vCPUs (AMD EPYC).", "r²SCAN+rVV10 relaxation, 5 runs (72 atoms): from 7 s (12 k-points, 2 steps) to 51 s (12 k-points, 15 steps) on 16 vCPUs, summing to 2.5 min.", "r²SCAN+rVV10 single point with band energies, 2 runs (72 atoms, 18 k-points): 28 s (bands at 30 k-points) and 63 s (bands at 94 k-points) on 16 vCPUs (Intel Xeon).", "Together these used 76 vCPU-minutes."]}}